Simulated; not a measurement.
{"formula": "MnFe6Co2", "space_group": "C2/m", "property": "magnetic moments under pressure", "method": {"name": "r²SCAN, from cells of slightly less and more volume with the shape and atoms relaxed, at 0 K", "program": "dft", "known_error": "In our tests of r²SCAN on three strongly magnetic metals, the net moment's fall with pressure was within 12% of the measured one in two of them, but three times too small in YFe₂, and in 29 crystals whose d ln m/d ln V was 1 or more, another meta-GGA found no magnetic order in half, and typically differed by a factor of two in the rest."}, "notes": ["The remaining notes are on the crystal's structure and ground state.", "r²SCAN puts the magnetic metals Cr, Fe and Co too low in energy beside many of their compounds, so one that has been made can seem unstable, most of all where that element is among its competing phases.", "r²SCAN can give a metal moments that are too large, or that the real one lacks, and can choose the wrong order."], "caution": "Some of these results are doubtful; see the notes after them.", "structure": {"cell": {"a": 11.944, "b": 4.02, "c": 4.775, "beta": 112.62}, "sites": [["Mn", "2a", 0, 0, 0], ["Fe", "4i", 0.2221, 0, 0.1027], ["Fe", "4i", 0.3343, 0, 0.668], ["Fe", "4i", 0.4406, 0, 0.2293], ["Co", "4i", 0.1125, 0, 0.5617]], "relaxed_in": "r²SCAN", "starting_structure": "a calculated one from the Alexandria database"}, "values": {"log_moment_slope_with_log_volume": 0.61, "hydrostatic_bulk_modulus_GPa": 161}, "ground_state": {"method": "r²SCAN", "program": "dft", "energy_above_hull_meV_per_atom": 82, "magnetic_order": "ferromagnetic"}, "notes_on_the_results": {"notes": ["With 2% less and more volume (steps of 0.02 in ln V), and the shape and atoms relaxed, in the same magnetic order, the pressure changes by +3.46 and −2.99 GPa, which is a bulk modulus of 161 GPa. Each 1% of volume changes a by 0.41%, b by 0.31% and c by 0.30%, and the angles too.", "The integral of the spin density's size, which is 2.86 μB per atom, changes by −1.17% when squeezed and by +1.28% when stretched, so d ln m/d ln V is 0.61. The net moment changes by −0.232 and +0.277 μB per formula unit.", "Its elastic constants didn't settle whether the structure is mechanically stable, and these results are for it with its symmetry kept."]}, "run_times": {"this_property": ["r²SCAN relaxation in a fixed cell, 9 runs (9 atoms, 864 k-points, spin-polarised): from 26 s (2 steps) to 54 s (3 steps) on 16 vCPUs, summing to 6.4 min."]}}